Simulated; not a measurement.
{"fragment": "SiBr2", "formula": "SiBr2", "face": "HfSi(210)", "about": "Part of a network of reactions for the thermal atomic layer deposition of HfSi on itself. The slab was cut from the crystal at rev-vdW-DF2's lattice (a = 6.878, b = 3.778, c = 5.234 Å), and is 6.0 Å thick, with its lowest 42% of atoms held and Si outermost. In rev-vdW-DF2 it had the lowest surface energy of 39 endings of 9 low-index faces that aren't polar, each in its smallest cell, at chemical potentials midway between those of the film's equilibria with its two neighbouring solids. In rev-vdW-DF2's tests of this slab with Cl, CO and an adatom, a finer k-mesh than the energies' moved an energy of adsorption by up to 0.004 eV (0.2%), a wider cell (where the site was the same) by 0.009 eV (0.5%), and more held layers by 0.07 eV (4.1%), where the percentages are of those energies' mean size.", "method": "Plane-wave PAW DFT. rev-vdW-DF2 made the structures and vibrations, from starts that learned potentials proposed, and r²SCAN+rVV10, optB88-vdW and RPBE are single points on those structures. optB88-vdW is close kin to rev-vdW-DF2, so their agreement shows little, and RPBE has no dispersion, so it binds large fragments too weakly. A star marks what is adsorbed. Each fragment is alone in its cell on a clean face, where a film that grows is crowded and rough. Energies are electronic, with no zero-point energy unless they say so. The slab is Hf24Si24, with its lowest 20 atoms held, in a cell of 1.07 nm² by 22.5 Å, with a dipole correction. Its k-mesh is 2×2 shifted for structures and 3×3 for energies, which are extrapolated from a Gaussian smearing of 0.2 eV. Each energy had a search for lower electronic states. rev-vdW-DF2's also tested for a magnet, and the other methods have spin only where it found one. Free molecules and solids were relaxed in rev-vdW-DF2 too, in cells and meshes of their own, and each method has one cutoff for them and the slab. Atoms count as bonded within 1.22 times the sum of their covalent radii plus 0.1 Å, and hollows of different stacking aren't told apart. Wavenumbers are with the slab held still, so by the reduced mass the stretch of a bond to one of its atoms is too low, by up to about half where that atom is much the lighter.", "search": "The learned potential PET-MAD relaxed 112 starts, which were made by docking it at random sites. It then tried 64 changes to the lowest. Another learned potential relaxed 144 more starts. DFT relaxed 5 of the proposed structures.", "known_errors": ["Against 9 binding energies of H, O and small molecules on Ru, Rh and Ir, derived from measurements, the mean absolute error was 0.33 eV (29% of the mean size) in rev-vdW-DF2, 0.49 (43%) in r²SCAN+rVV10, 0.33 (29%) in optB88-vdW and 0.29 (25%) in RPBE. In rev-vdW-DF2, all of them were too strong. RPBE's error is mostly that of NH₃ and two alkanes, which it binds too weakly or not at all. In rev-vdW-DF2, 7 differences between them of over 0.2 eV (0.61 on average) were 25% off, and 100% had the right sign. So rev-vdW-DF2 missed our pass mark (0.2 eV and 25%, with differences under 50% off and 85% right in sign). Trends between faces are barely tested. No measured case had a halogen, a precursor or a large ligand, or was on Mo or a compound.", "A random 75 early fragments were searched again, about three times as hard and from another seed. In rev-vdW-DF2 that found a state over 0.1 eV lower (3% of a mean formation energy) in 6 of them, by at most 0.8 eV. The larger ones among them had had about 50 to 65 starts on PET-MAD, where later ones have 112."], "first_starts_that_became_something_else_on_PET-MAD": {"SiBr* + Br*": 29, "2 Br* + Si*": 18}, "adsorption_energy_eV": {"reaction": "SiBr2(g) → SiBr2*", "rev-vdW-DF2": -2.9, "r²SCAN+rVV10": -3.08, "optB88-vdW": -2.86, "RPBE": -1.86, "range": "1.22 eV, 46% of their mean size (0.22 eV without RPBE)", "signs": "agree"}, "formation_energy_eV": {"reaction": "2 HBr(g) + SiH4(g) → SiBr2* + 3 H2(g)", "rev-vdW-DF2": -3.12, "r²SCAN+rVV10": -3.02, "optB88-vdW": -3.13, "RPBE": -1.99, "range": "1.14 eV, 40% of their mean size (0.11 eV without RPBE)", "signs": "agree"}, "desorption": {"about": "Whole, by detailed balance with an ideal gas, assuming that every collision sticks with no barrier, on 15 sites a nm². It may react sooner. The adsorbate's atoms vibrate harmonically on a rigid slab, with imaginary modes and those under 50 cm⁻¹ raised to that, which understates the entropy of what is loosely bound.", "°C": [200, 300, 400], "rev-vdW-DF2_zero_point_change_on_adsorbing_eV": 0.02, "free_energy_of_adsorption_at_10_Pa_eV": {"rev-vdW-DF2": [-1.59, -1.33, -1.07], "r²SCAN+rVV10": [-1.77, -1.51, -1.25], "optB88-vdW": [-1.55, -1.29, -1.04], "RPBE": [-0.54, -0.29, -0.03]}, "log10_rate_constant_per_s": {"rev-vdW-DF2": [-13.1, -7.9, -4.3], "r²SCAN+rVV10": [-15.1, -9.5, -5.7], "optB88-vdW": [-12.8, -7.6, -4.1], "RPBE": [-2.0, 1.2, 3.5], "range": [13.1, 10.7, 9.2], "range_without_RPBE": [2.3, 1.9, 1.6]}}, "in_rev-vdW-DF2": {"bonded": "Br to 1 Hf (×2); Si to 2 Hf", "bonds_to_the_slab_Å": {"Br1–Hf(s)": [2.77], "Si2–Hf(s)": [2.59, 3.36], "Br3–Hf(s)": [2.77]}, "own_bonds_Å": {"Br1–Si2": 2.48, "Si2–Br3": 2.46}, "bader_charge_e": -0.71, "bader_charges_e": {"Br1": -0.57, "Si2": 0.44, "Br3": -0.58}, "work_function_eV": {"clean": 4.4, "with_it": 4.53}, "d_band_centre_of_the_bonded_atoms_when_clean_eV": 1.4, "largest_move_of_a_slab_atom_Å": 0.16, "wavenumbers_cm-1": "40 57 77 83 111 118 147 208 308", "poses_and_their_eV_above_it_on_the_structures_mesh": [["Br to 1 Hf (×2); Si to 2 Hf", 0.0], ["Br to 1 Hf (×2); Si to 3 Hf", 0.01], ["Br to 1 Hf; Si to 2 Hf and 1 Si", 0.31]], "structure_Å": "Br1 0.00 0.00 2.42; Si2 1.99 -1.19 1.55; Br3 1.53 -3.47 2.36; Hf(s) -0.19 0.59 -0.28; Hf(s) 2.84 -0.80 -0.87; Hf(s) 2.16 -4.02 -0.28"}, "doubts": ["Some of these results are doubtful; see the notes after them."], "notes_on_the_results": {"doubts": ["In DFT 1 of its 5 starts didn't stay whole, and the lowest of those became SiBr* + Br*, so this minimum may be a high and short-lived one, whose energy is no guide to how strongly the face binds it."]}, "run_times": ["a search for a fragment's poses with the learned potential PET-MAD (51 atoms): 266 s on 16 vCPUs (Intel Xeon).", "relaxations with a learned potential, and not DFT (51 atoms): 14 s on one shared H100.", "rev-vdW-DF2 relaxation of a slab, 6 runs (48 to 51 atoms): 48 to 91 s each on 16 vCPUs (AMD EPYC, Intel Xeon).", "rev-vdW-DF2 single point on a slab, with a search for lower electronic states, 3 runs (48 to 51 atoms): 25 to 272 s each on 16 vCPUs (Intel Xeon).", "r²SCAN+rVV10 single point on a slab, with a search for lower electronic states, 2 runs (48 to 51 atoms): 90 to 258 s each on 16 vCPUs (AMD EPYC, Intel Xeon).", "optB88-vdW single point on a slab, with a search for lower electronic states, 2 runs (48 to 51 atoms): 50 to 54 s each on 16 vCPUs (AMD EPYC).", "RPBE single point on a slab, with a search for lower electronic states, 2 runs (48 to 51 atoms): 24 to 27 s each on 16 vCPUs (AMD EPYC).", "rev-vdW-DF2 force constants of an adsorbate by finite differences in the DFT code (51 atoms): 527 s on 16 vCPUs (Intel Xeon)."]}